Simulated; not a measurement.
{"formula": "PuSe2Br2", "space_group": "P-1", "property": "refractive index and optical absorption", "method": {"name": "r²SCAN+rVV10 by independent particles, moved to HSE06's gap, without excitons, local fields, phonons or spin–orbit coupling", "program": "dft", "known_error": "We have no test on magnets, and in our tests on 54 other crystals with direct gaps over 1.2 eV, it missed the refractive index measured below the gap by 3% on average."}, "notes": ["In a magnet one shift for all transitions is crude, and those within an ion's own shell, which colour many such crystals, are missing. Local fields would lower the index and the absorption most for light polarised perpendicular to its layers. In our tests on four layered semiconductors, that index less the one within the layers was 0.2 to 0.6 too high, so a large birefringence may be half the real one, and a small one many times too small or of the wrong sign. With Pu, spin–orbit coupling could lower the edge by anything from almost nothing to about 1.2 eV, and no value from this spectrum is corrected for that. If p, d or f levels of Pu form a band edge, spin–orbit coupling mixes them, which can brighten a weak or forbidden transition, though not one that parity forbids, and can shrink the spread between polarisations. r²SCAN+rVV10 misplaces the f levels of Pu, so the transitions from or to them are unreliable.", "Spin–orbit coupling, which is left out, splits a partly filled f shell, and may change the gap and this spectrum markedly.", "The onsets share the error of HSE06's gap. We have no test on such magnets, and in our tests on four magnetic dioxides of actinides HSE06 missed the measured gap by 0.3 eV on average.", "The remaining notes are on the crystal's structure and ground state.", "A partly filled 5f shell has several states in r²SCAN, and a calculation can end in one that is up to 0.1 eV per atom above the lowest, with another gap and another ranking of the magnetic orders.", "r²SCAN puts the filled 5f levels of plutonium too high and the empty ones too low, so the real gap may be much wider than r²SCAN's, as it was by 1.5 to 2 eV in our tests of three dioxides.", "r²SCAN+rVV10 can choose the wrong magnetic order, or give one to a crystal that really has none."], "caution": "Some of these results are doubtful; see the notes after them.", "values": {"refractive_index_at_long_wavelengths": 2.62, "electronic_permittivity": 6.88, "refractive_index_at_589_nm": 2.12, "refractive_index_at_589_nm_by_polarisation": {"at 27° from a": 2.12, "at 28° from b": 1.91, "at 51° from c": 2.38}, "birefringence_at_long_wavelengths": 0.308, "birefringence_at_589_nm": 0.472, "abbe_number": null, "onset_of_direct_absorption_at_1_per_μm_eV": 1.04, "onset_above_band_gap_eV": 0.15, "onset_of_direct_absorption_at_10_per_μm_eV": 1.35, "direct_absorption_at_589_nm_per_μm": 14, "efficiency_of_an_ideal_solar_cell_0.5_μm_thick_by_direct_absorption_percent": 26.3}, "structure": {"cell": {"a": 7.183, "b": 7.445, "c": 7.377, "alpha": 65.9, "beta": 68.05, "gamma": 61.13}, "sites": [["Pu", "2i", 0.1469, 0.201, 0.0018], ["Se", "2i", 0.0769, 0.595, 0.6701], ["Se", "2i", 0.2405, 0.4575, 0.1424], ["Br", "2i", 0.187, 0.969, 0.7506], ["Br", "2i", 0.4209, 0.824, 0.2502]], "relaxed_in": "r²SCAN+rVV10", "starting_structure": "a calculated one from the Open Quantum Materials Database"}, "ground_state": {"method": "r²SCAN+rVV10", "program": "dft", "energy_above_hull_meV_per_atom": 44, "magnetic_order": "antiferromagnetic"}, "notes_on_the_results": {"notes": ["Every transition is moved up by 0.45 eV, which makes the least direct gap 0.94 eV, as in HSE06. The band gap in HSE06 is 0.89 eV, and without phonons nothing is absorbed between the two.", "The transition across r²SCAN+rVV10's least direct gap is forbidden or nearly so: its Kane energy 2|p|²/m is under 0.01 eV. No transition at that point up to 3.0 eV higher has a mean Kane energy of 1 eV.", "Some polarisation reaches 1 per μm at 1.01 eV, and at 1.15 eV all of them do, a spread of 0.14 eV. The first polarisation lies at 29° from b and the last at 34° from a, 89° apart.", "Up to 8 eV, the mean ε₂, smoothed by 0.1 eV, has peaks of 6.0 at 1.5 eV, 2.8 at 2.9 eV, 3.2 at 4.2 eV and 5.6 at 6.1 eV.", "Light of 589 nm lies above the direct gap, so the index there is the real part of a complex one, which we haven't tested and which can change fast with the wavelength. The mean index rises by 0.0020 from 656 to 486 nm, for an Abbe number of 549.2, which doesn't count, since the crystal absorbs at or near those wavelengths.", "Sunlight (AM1.5G) offers 52.1 mA/cm² above the band gap of 0.89 eV, of which a film 500 nm thick on a mirror, with no reflection at its front, absorbs 47.2. With only the radiative loss of a perfect absorber with that gap, a film's efficiency would be 26.3%.", "The remaining notes are on the crystal's structure and ground state.", "The ground state's moments on plutonium are the spins alone, without the orbital moments that spin–orbit coupling brings. The real moments on plutonium, and their order, may be quite different, or they may vanish."]}, "run_times": {"this_property": ["HSE06 single point with band energies, 2 runs (20 atoms, 18 k-points, bands at 9 k-points, spin-polarised): 67 min to 2.5 h each on 32 vCPUs (Intel Xeon).", "PBEsol+U single point, 2 runs (20 atoms, 4 k-points, spin-polarised): 24 s to 7.4 min each on 4 vCPUs (Intel Xeon).", "PBEsol+U search for the lowest filling of the orbitals (20 atoms, 4 k-points, spin-polarised, light settings): 20 min on 4 vCPUs (Intel Xeon).", "r²SCAN+rVV10 single point with independent-particle optics, 2 runs (20 atoms, 72 k-points, spin-polarised): 2.0 min (1 k-point for the optics, 75 empty bands) and 77 min (155 empty bands, k·p interpolation between the k-points) on 16 vCPUs.", "Together these used 137 vCPU-hours."]}}